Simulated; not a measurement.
{"formula": "MnNiPt6", "space_group": "P4/mmm", "property": "Bader charges", "method": {"name": "r²SCAN, with Bader's analysis of the density", "program": "our DFT code", "known_error": "In our tests on over 100 crystals, our DFT code's and VASP's mean charges of an element differed by 0.01 e in the median, and by about 0.3 e at most, in perchlorates, where our DFT code's match a calculation with all the electrons."}, "notes": ["Sites are numbered by element in the order of the structure's list, and are given only where an element's atoms differ by 0.05 e or more.", "A Bader charge is not an oxidation state: in a salt it's usually smaller, and in an alloy it also counts how the atoms share the space.", "Our own script averages the atoms' charges, and gives any maximum of the density on a bond between two like atoms of a non-metal or metalloid to those atoms.", "Electrons between the atoms, as in an electride, count as an atom's unless the density has a maximum there.", "The values leave out spin–orbit coupling.", "The remaining notes are on the crystal's structure and ground state.", "r²SCAN can give a metal moments that are too large, or that the real one lacks, and can choose the wrong order."], "caution": "The crystal's structure or ground state is in some doubt; see the notes after the results.", "structure": {"cell": {"a": 3.88, "c": 7.778}, "sites": [["Mn", "1a", 0, 0, 0], ["Ni", "1b", 0, 0, 0.5], ["Pt", "1c", 0.5, 0.5, 0], ["Pt", "1d", 0.5, 0.5, 0.5], ["Pt", "4i", 0, 0.5, 0.2537]], "relaxed_in": "r²SCAN", "starting_structure": "a calculated one from the Alexandria database"}, "values": {"mean_charges_e": {"Mn": 1.13, "Ni": 0.56, "Pt": -0.28}, "charges_of_unlike_sites_e": {"Pt1": -0.38, "Pt2": -0.18, "Pt3": -0.28}, "mean_basin_volumes_Å3": {"Mn": 9.5, "Ni": 9.9, "Pt": 16.3}}, "ground_state": {"method": "r²SCAN", "program": "our DFT code", "energy_above_hull_meV_per_atom": 15, "magnetic_order": "antiferromagnetic"}, "notes_on_the_results": {"notes": ["The remaining notes are on the crystal's structure and ground state.", "In its magnetic order, a distortion strains the crystal by up to 0.5% and shifts atoms by up to 0.02 Å, which is averaged out in the structure that is given."]}, "run_times": {"this_property": ["Our DFT code, r²SCAN single point with Bader charges (16 atoms, 400 k-points, spin-polarised): 7.8 min on 16 vCPUs (AMD EPYC)."]}}